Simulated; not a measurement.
{"material": "ScAg₄ on c-BN(110)", "family": "contacts to nitride semiconductors", "design": {"semiconductor": "c-BN", "face": "(110)", "contact": "ScAg4"}, "name": "ScAg₄ on c-BN(110)", "semiconductor": "c-BN", "semiconductor_face": "(110)", "contact": "ScAg4", "contact_structure": "relaxed from COD 2105374", "contact_space_group": "I4/m", "spin": "none, so any magnetic order is left out", "terminating_element": null, "segregated_element": null, "method": "Periodic cells of alternating semiconductor and contact, each with two interfaces and its own orientation of the contact, which takes the strain. The learned potential PET-MAD chose each cell's endings and arrangement. Our DFT code then relaxed all but the semiconductor's middle in r²SCAN (PAW, 480 eV). A barrier joins r²SCAN's Fermi level to the bulk's HSE06 band edges through the electrostatic potential in that middle, with spin–orbit coupling in the valence edge. It and the interface energy are means of the cell's two interfaces. The interface energy is against the bulk semiconductor and the strained contact, whose strain energy is the learned potential's, at the chemical potentials given, which are in the middle of any range that is left free, and against the pure element for any added atoms. That with no reservoir has each cell at the potentials that favour it least, of those that the two crystals allow. A relaxation has settled once its forces are under 0.12 eV/Å and the next step promises under 0.03 eV, or once they are under 0.35 eV/Å and two steps have gained under 0.03 eV.", "check_against_measurements": {"summary": "This method failed its comparison with measurements on such contacts. Against published electron barriers of 13 contacts on GaN and AlN, it was 1.16 eV off (root mean square), though studies of n-type and p-type layers differ by more than that among themselves. Within one study, the difference between two contacts was 1.00 eV off, which is worse than the 0.42 eV of predicting none. AlGaN₂, BN, most compounds and interface energies are unchecked. That comparison came before the search was made to favour stoichiometric faces, and a rerun of most of its cases was still worse than predicting none. The calculated gaps of GaN and AlN are 3.15 and 5.61 eV, against a measured 3.43 (Liu et al., MRS Proceedings) and 6.02 (Physical Review B 82, 075208, 2010). So these values are this method's, and aren't known to be a real contact's.", "properties": {}}, "notes": ["every interface is clean and at 0 K; the search lets the outer 3 to 4 Å of each crystal mix, which for a reactive metal can take up most or all of the contact, as that may be only 11 Å thick", "the search is short and can miss the lowest arrangement, and the barriers have no image lowering or band bending", "the k-mesh is shifted to leave out the zone's centre, so states at a band's very edge aren't sampled; a negative barrier means that the Fermi level lies in the band, and its size is rough", "VASP supplied the band edges' small steps from the k-mesh to the true extrema, and the spin–orbit shift", "in choosing the cells, any more or less N than a stoichiometric face has was priced at whichever end of the semiconductor's range of chemical potentials favours it least"], "electron_barrier_eV": 2.43, "hole_barrier_eV": 3.35, "hse06_band_gap_eV": 5.78, "interface_energy_J_per_m2": 3.03, "interface_energy_with_no_reservoir_J_per_m2": 3.31, "values_are": "means over the cells", "cells_without_a_result": 0, "barrier_standard_error_eV": 0.14, "barrier_standard_error_is": "from the 0.27 eV by which such a contact's cells usually scatter", "chemical_potentials_against_the_elements_eV": {"B": -1.32, "N": -1.32, "Sc": -0.49, "Ag": -0.12}, "cells": [{"contact_face": "(110)", "contact_strains_percent": [0.6, -3.4], "area_angstrom2": 55.4, "formula": "Ag36B96N96Sc12", "electron_barrier_eV": 2.42, "hole_barrier_eV": 3.36, "interface_energy_J_per_m2": 3.04, "rough_electron_barriers_at_the_semiconductors_upper_and_lower_faces_from_the_field_in_its_middle_eV": [2.24, 2.6], "k_mesh": [6, 4, 1], "largest_force_eV_per_angstrom": 0.139, "relaxation_settled": true, "thickest_mixed_layer_angstrom": 0.0, "contact_atoms": 48, "contact_atoms_over_3.6_angstrom_from_the_semiconductors": 36, "structure_from_the_learned_potential": {"lattice_angstrom": [[5.11, 0.0, 0.0], [0.0, 10.84, 0.0], [-2.039, -3.471, 37.59]], "species": ["Ag", "Ag", "Ag", "Ag", "Ag", "Ag", "Ag", "Ag", "Ag", "Sc", "Sc", "Sc", "N", "N", "N", "N", "N", "N", "B", "B", "B", "B", "B", "B", "N", "N", "N", "N", "B", "N", "B", "N", "B", "B", "B", "B", "N", "N", "N", "N", "N", "N", "B", "B", "B", "B", "B", "B", "N", "B", "N", "B", "N", "B", "B", "B", "B", "N", "N", "N", "N", "N", "N", "N", "N", "B", "N", "B", "B", "B", "B", "B", "N", "N", "N", "N", "N", "N", "B", "B", "B", "B", "B", "B", "N", "N", "N", "N", "N", "N", "B", "B", "B", "B", "B", "B", "N", "N", "N", "N", "N", "N", "B", "B", "B", "B", "B", "B", "N", "N", "N", "N", "N", "N", "B", "B", "B", "B", "B", "B", "N", "N", "N", "N", "N", "N", "B", "B", "B", "B", "B", "B", "N", "N", "N", "N", "N", "N", "B", "B", "B", "B", "B", "B", "B", "B", "B", "B", "N", "B", "N", "N", "N", "N", "B", "N", "B", "N", "B", "B", "N", "B", "N", "B", "N", "B", "N", "N", "B", "B", "B", "B", "B", "B", "N", "N", "N", "N", "N", "N", "B", "B", "B", "B", "N", "B", "N", "B", "N", "N", "N", "N", "B", "B", "B", "B", "B", "B", "N", "N", "N", "N", "N", "N", "Sc", "Sc", "Sc", "Ag", "Ag", "Ag", "Ag", "Ag", "Ag", "Ag", "Ag", "Ag", "Ag", "Ag", "Ag", "Sc", "Sc", "Sc", "Ag", "Ag", "Ag", "Ag", "Ag", "Ag", "Ag", "Ag", "Ag", "Ag", "Ag", "Ag", "Sc", "Sc", "Sc", "Ag", "Ag", "Ag"], "cartesian_positions_angstrom": [[0.385, 6.983, -14.619], [3.918, 10.623, -14.495], [2.032, 3.432, -14.397], [3.096, 8.108, -13.708], [1.318, 0.782, -13.299], [4.39, 4.623, -13.237], [3.843, 1.934, -12.631], [1.788, 5.712, -12.619], [0.765, 8.929, -12.656], [1.283, 3.082, -11.55], [3.594, 10.151, -11.478], [4.111, 6.971, -11.397], [2.522, 2.618, -9.62], [0.031, 2.613, -9.61], [2.605, 6.216, -9.605], [5.076, 9.887, -9.592], [5.102, 6.208, -9.579], [2.551, 9.877, -9.58], [3.83, 9.0, -9.503], [3.829, 1.924, -9.452], [1.254, 9.206, -9.422], [1.304, 5.538, -9.422], [1.278, 1.906, -9.307], [3.84, 5.517, -9.298], [1.276, 8.091, -8.372], [3.834, 0.872, -8.354], [1.287, 4.474, -8.342], [3.837, 4.434, -8.322], [5.094, 10.805, -8.324], [1.276, 0.841, -8.311], [2.565, 10.807, -8.312], [3.828, 8.067, -8.296], [2.56, 7.211, -8.291], [0.015, 3.585, -8.285], [2.55, 3.582, -8.289], [-0.001, 7.217, -8.271], [5.106, 9.929, -7.036], [2.559, 9.926, -7.033], [2.555, 2.688, -7.03], [0.009, 2.688, -7.027], [0.006, 6.302, -7.02], [2.551, 6.305, -7.025], [3.835, 1.793, -7.002], [3.836, 9.018, -6.998], [1.277, 9.04, -7.001], [1.282, 5.412, -6.978], [1.281, 1.786, -6.977], [3.832, 5.416, -6.971], [3.834, 0.893, -5.753], [2.559, -0.008, -5.741], [1.277, 8.127, -5.759], [-0.003, -0.011, -5.742], [1.282, 4.502, -5.739], [5.118, 7.224, -5.726], [0.005, 3.602, -5.729], [2.555, 7.228, -5.729], [2.556, 3.6, -5.734], [1.275, 0.887, -5.744], [3.839, 8.118, -5.738], [3.833, 4.503, -5.747], [2.556, 9.932, -4.476], [5.108, 2.696, -4.473], [0.006, 6.313, -4.472], [5.109, 9.935, -4.477], [2.55, 6.316, -4.474], [3.833, 1.798, -4.462], [2.555, 2.697, -4.475], [1.276, 9.036, -4.466], [3.836, 9.034, -4.458], [1.281, 5.419, -4.453], [1.277, 1.799, -4.46], [3.832, 5.425, -4.458], [3.832, 4.517, -3.194], [3.832, 8.13, -3.194], [3.832, 0.903, -3.194], [1.278, 4.517, -3.194], [1.278, 8.13, -3.194], [1.278, 0.903, -3.194], [0.0, 7.227, -3.194], [0.0, 0.0, -3.194], [0.0, 3.613, -3.194], [2.555, 7.227, -3.194], [2.555, 0.0, -3.194], [2.555, 3.613, -3.194], [0.0, 6.323, -1.916], [0.0, 9.936, -1.916], [0.0, 2.71, -1.916], [2.555, 6.323, -1.916], [2.555, 9.936, -1.916], [2.555, 2.71, -1.916], [1.278, 9.033, -1.916], [1.278, 1.807, -1.916], [1.278, 5.42, -1.916], [3.832, 9.033, -1.916], [3.832, 1.807, -1.916], [3.832, 5.42, -1.916], [1.278, 8.13, -0.639], [1.278, 0.903, -0.639], [1.278, 4.517, -0.639], [3.832, 8.13, -0.639], [3.832, 0.903, -0.639], [3.832, 4.517, -0.639], [2.555, 0.0, -0.639], [2.555, 3.613, -0.639], [2.555, 7.227, -0.639], [5.11, 0.0, -0.639], [5.11, 3.613, -0.639], [5.11, 7.227, -0.639], [2.555, 9.936, 0.639], [2.555, 2.71, 0.639], [2.555, 6.323, 0.639], [0.0, 9.936, 0.639], [0.0, 2.71, 0.639], [0.0, 6.323, 0.639], [3.832, 1.807, 0.639], [3.832, 5.42, 0.639], [3.832, 9.033, 0.639], [1.278, 1.807, 0.639], [1.278, 5.42, 0.639], [1.278, 9.033, 0.639], [3.832, 0.903, 1.916], [3.832, 4.517, 1.916], [3.832, 8.13, 1.916], [1.278, 0.903, 1.916], [1.278, 4.517, 1.916], [1.278, 8.13, 1.916], [0.0, 3.613, 1.916], [0.0, 7.227, 1.916], [0.0, 0.0, 1.916], [2.555, 3.613, 1.916], [2.555, 7.227, 1.916], [2.555, 0.0, 1.916], [0.0, 2.71, 3.194], [0.0, 6.323, 3.194], [0.0, 9.936, 3.194], [2.555, 2.71, 3.194], [2.555, 6.323, 3.194], [2.555, 9.936, 3.194], [1.278, 5.42, 3.194], [1.278, 9.033, 3.194], [1.278, 1.807, 3.194], [3.832, 5.42, 3.194], [3.832, 9.033, 3.194], [3.832, 1.807, 3.194], [5.11, 0.002, 4.464], [5.112, 7.225, 4.46], [2.558, 3.608, 4.461], [2.561, 0.008, 4.457], [3.834, 8.123, 4.477], [-0.002, 3.614, 4.464], [3.829, 4.515, 4.477], [1.28, 4.511, 4.474], [1.279, 8.123, 4.478], [1.276, 0.897, 4.476], [2.558, 7.224, 4.463], [3.838, 0.903, 4.476], [3.839, 9.026, 5.734], [2.559, 2.699, 5.742], [1.278, 1.806, 5.736], [1.277, 9.03, 5.736], [5.109, 9.929, 5.752], [3.836, 1.805, 5.733], [5.112, 6.308, 5.74], [1.287, 5.412, 5.738], [2.56, 9.93, 5.748], [3.832, 5.41, 5.742], [-0.002, 2.707, 5.759], [2.56, 6.319, 5.758], [2.559, -0.0, 6.98], [-0.0, 7.209, 6.98], [0.002, 0.005, 6.985], [5.109, 3.623, 7.0], [2.562, 7.226, 6.997], [2.559, 3.6, 6.997], [1.283, 4.504, 7.022], [3.836, 0.891, 7.027], [3.84, 8.123, 7.034], [1.277, 0.888, 7.034], [1.279, 8.115, 7.033], [3.827, 4.511, 7.036], [3.835, 1.8, 8.284], [3.854, 9.016, 8.298], [1.274, 9.014, 8.291], [1.289, 5.391, 8.292], [2.56, 2.656, 8.303], [1.285, 1.806, 8.298], [5.106, 6.257, 8.311], [3.812, 5.389, 8.321], [2.565, 9.863, 8.336], [2.556, 6.303, 8.344], [0.011, 9.899, 8.342], [-0.005, 2.679, 8.364], [2.568, 0.099, 9.345], [5.109, 7.301, 9.339], [2.558, 7.377, 9.405], [0.036, 0.149, 9.394], [5.086, 3.789, 9.422], [2.553, 3.589, 9.517], [1.277, 4.476, 9.557], [3.798, 4.476, 9.598], [3.839, 0.81, 9.607], [1.327, 0.822, 9.617], [1.249, 8.035, 9.618], [3.863, 8.041, 9.617], [2.857, 1.603, 11.443], [2.224, 4.827, 11.451], [0.035, 8.545, 11.556], [4.623, 5.974, 12.58], [0.557, 2.704, 12.618], [2.591, 9.768, 12.591], [0.001, 0.049, 13.308], [1.995, 7.118, 13.339], [3.351, 3.589, 13.67], [4.394, 8.271, 14.399], [2.525, 1.076, 14.46], [0.937, 4.695, 14.582], [0.042, 2.136, 15.47], [1.785, 9.335, 15.345], [3.487, 5.778, 15.477], [2.612, 3.207, 16.466], [4.35, 10.423, 16.317], [0.923, 6.864, 16.4], [1.798, 0.628, 17.328], [3.464, 7.932, 17.339], [0.06, 4.311, 17.389], [4.36, 1.726, 18.3], [0.909, 8.997, 18.318], [2.61, 5.411, 18.323], [1.79, 2.81, 19.246], [3.492, 10.062, 19.25], [0.038, 6.5, 19.272], [4.341, 3.91, 20.177], [0.938, 0.286, 20.227], [2.596, 7.599, 20.245], [1.793, 5.012, 21.097], [3.486, 1.351, 21.163], [0.046, 8.646, 21.266], [0.916, 2.435, 22.094], [2.607, 9.748, 22.239], [4.359, 6.084, 22.094]]}, "structure_relaxed_in_r2scan": {"lattice_angstrom": [[5.11, 0.0, 0.0], [0.0, 10.84, 0.0], [-1.961, -3.666, 37.275]], "species": ["Ag", "Ag", "Ag", "Ag", "Ag", "Ag", "Ag", "Ag", "Ag", "Sc", "Sc", "Sc", "N", "N", "N", "N", "N", "N", "B", "B", "B", "B", "B", "B", "N", "N", "N", "N", "B", "N", "B", "N", "B", "B", "B", "B", "N", "N", "N", "N", "N", "N", "B", "B", "B", "B", "B", "B", "N", "B", "N", "B", "N", "B", "B", "B", "B", "N", "N", "N", "N", "N", "N", "N", "N", "B", "N", "B", "B", "B", "B", "B", "N", "N", "N", "N", "N", "N", "B", "B", "B", "B", "B", "B", "N", "N", "N", "N", "N", "N", "B", "B", "B", "B", "B", "B", "N", "N", "N", "N", "N", "N", "B", "B", "B", "B", "B", "B", "N", "N", "N", "N", "N", "N", "B", "B", "B", "B", "B", "B", "N", "N", "N", "N", "N", "N", "B", "B", "B", "B", "B", "B", "N", "N", "N", "N", "N", "N", "B", "B", "B", "B", "B", "B", "B", "B", "B", "B", "N", "B", "N", "N", "N", "N", "B", "N", "B", "N", "B", "B", "N", "B", "N", "B", "N", "B", "N", "N", "B", "B", "B", "B", "B", "B", "N", "N", "N", "N", "N", "N", "B", "B", "B", "B", "N", "B", "N", "B", "N", "N", "N", "N", "B", "B", "B", "B", "B", "B", "N", "N", "N", "N", "N", "N", "Sc", "Sc", "Sc", "Ag", "Ag", "Ag", "Ag", "Ag", "Ag", "Ag", "Ag", "Ag", "Ag", "Ag", "Ag", "Sc", "Sc", "Sc", "Ag", "Ag", "Ag", "Ag", "Ag", "Ag", "Ag", "Ag", "Ag", "Ag", "Ag", "Ag", "Sc", "Sc", "Sc", "Ag", "Ag", "Ag"], "cartesian_positions_angstrom": [[0.317, 7.174, -14.431], [3.825, 10.809, -14.32], [1.947, 3.622, -14.197], [3.013, 8.277, -13.538], [1.247, 0.988, -13.197], [4.322, 4.777, -13.199], [3.802, 2.13, -12.376], [1.67, 5.91, -12.396], [0.707, 9.135, -12.532], [1.237, 3.336, -11.33], [3.55, 10.367, -11.376], [4.05, 7.082, -11.266], [2.505, 2.682, -9.585], [0.035, 2.682, -9.579], [2.623, 6.299, -9.584], [5.083, 9.922, -9.56], [5.099, 6.286, -9.558], [2.537, 9.914, -9.542], [3.834, 9.02, -9.54], [3.826, 1.894, -9.66], [1.251, 9.238, -9.399], [1.306, 5.494, -9.657], [1.272, 1.97, -9.268], [3.845, 5.58, -9.284], [1.274, 8.121, -8.347], [3.827, 0.909, -8.352], [1.285, 4.524, -8.33], [3.838, 4.481, -8.311], [5.08, 10.849, -8.336], [1.272, 0.885, -8.287], [2.57, 10.85, -8.324], [3.833, 8.112, -8.284], [2.568, 7.236, -8.328], [0.024, 3.622, -8.323], [2.535, 3.621, -8.324], [-0.003, 7.234, -8.31], [5.107, 9.938, -7.019], [2.557, 9.939, -7.017], [2.553, 2.712, -7.021], [0.002, 2.712, -7.02], [0.003, 6.322, -7.016], [2.552, 6.323, -7.021], [3.831, 1.809, -7.05], [3.833, 9.033, -7.021], [1.278, 9.046, -7.016], [1.28, 5.42, -7.038], [1.276, 1.811, -6.987], [3.832, 5.428, -6.99], [3.833, 0.903, -5.757], [2.559, -0.003, -5.747], [1.277, 8.128, -5.752], [-0.004, -0.004, -5.748], [1.277, 4.512, -5.751], [5.11, 7.225, -5.744], [0.001, 3.609, -5.746], [2.555, 7.225, -5.748], [2.553, 3.611, -5.747], [1.277, 0.899, -5.74], [3.833, 8.126, -5.743], [3.833, 4.514, -5.743], [2.556, 9.935, -4.466], [5.111, 2.707, -4.466], [0.0, 6.321, -4.466], [5.109, 9.934, -4.466], [2.554, 6.322, -4.467], [3.832, 1.806, -4.477], [2.554, 2.709, -4.467], [1.278, 9.034, -4.472], [3.832, 9.03, -4.471], [1.278, 5.418, -4.474], [1.278, 1.804, -4.468], [3.832, 5.42, -4.467], [3.832, 4.517, -3.194], [3.832, 8.13, -3.194], [3.832, 0.903, -3.194], [1.278, 4.517, -3.194], [1.278, 8.13, -3.194], [1.278, 0.903, -3.194], [0.0, 7.227, -3.194], [0.0, 0.0, -3.194], [0.0, 3.613, -3.194], [2.555, 7.227, -3.194], [2.555, 0.0, -3.194], [2.555, 3.613, -3.194], [0.0, 6.323, -1.916], [0.0, 9.936, -1.916], [0.0, 2.71, -1.916], [2.555, 6.323, -1.916], [2.555, 9.936, -1.916], [2.555, 2.71, -1.916], [1.278, 9.033, -1.916], [1.278, 1.807, -1.916], [1.278, 5.42, -1.916], [3.832, 9.033, -1.916], [3.832, 1.807, -1.916], [3.832, 5.42, -1.916], [1.278, 8.13, -0.639], [1.278, 0.903, -0.639], [1.278, 4.517, -0.639], [3.832, 8.13, -0.639], [3.832, 0.903, -0.639], [3.832, 4.517, -0.639], [2.555, 0.0, -0.639], [2.555, 3.613, -0.639], [2.555, 7.227, -0.639], [5.11, 0.0, -0.639], [5.11, 3.613, -0.639], [5.11, 7.227, -0.639], [2.555, 9.936, 0.639], [2.555, 2.71, 0.639], [2.555, 6.323, 0.639], [0.0, 9.936, 0.639], [0.0, 2.71, 0.639], [0.0, 6.323, 0.639], [3.832, 1.807, 0.639], [3.832, 5.42, 0.639], [3.832, 9.033, 0.639], [1.278, 1.807, 0.639], [1.278, 5.42, 0.639], [1.278, 9.033, 0.639], [3.832, 0.903, 1.916], [3.832, 4.517, 1.916], [3.832, 8.13, 1.916], [1.278, 0.903, 1.916], [1.278, 4.517, 1.916], [1.278, 8.13, 1.916], [0.0, 3.613, 1.916], [0.0, 7.227, 1.916], [0.0, 0.0, 1.916], [2.555, 3.613, 1.916], [2.555, 7.227, 1.916], [2.555, 0.0, 1.916], [0.0, 2.71, 3.194], [0.0, 6.323, 3.194], [0.0, 9.936, 3.194], [2.555, 2.71, 3.194], [2.555, 6.323, 3.194], [2.555, 9.936, 3.194], [1.278, 5.42, 3.194], [1.278, 9.033, 3.194], [1.278, 1.807, 3.194], [3.832, 5.42, 3.194], [3.832, 9.033, 3.194], [3.832, 1.807, 3.194], [5.111, -0.001, 4.468], [5.109, 7.224, 4.468], [2.555, 3.61, 4.47], [2.554, -0.002, 4.47], [3.833, 8.13, 4.47], [0.001, 3.612, 4.471], [3.832, 4.514, 4.468], [1.279, 4.515, 4.467], [1.277, 8.129, 4.469], [1.277, 0.901, 4.468], [2.556, 7.227, 4.469], [3.833, 0.9, 4.466], [3.832, 9.029, 5.749], [2.555, 2.701, 5.742], [1.279, 1.801, 5.747], [1.279, 9.028, 5.748], [5.111, 9.929, 5.747], [3.831, 1.801, 5.744], [5.109, 6.317, 5.742], [1.279, 5.412, 5.747], [2.555, 9.931, 5.752], [3.83, 5.41, 5.749], [-0.0, 2.703, 5.75], [2.556, 6.32, 5.748], [2.555, -0.0, 7.024], [-0.001, 7.221, 7.003], [0.002, 0.009, 7.001], [5.109, 3.62, 7.016], [2.556, 7.234, 7.01], [2.553, 3.604, 7.021], [1.281, 4.514, 7.015], [3.836, 0.898, 7.021], [3.838, 8.13, 7.026], [1.274, 0.898, 7.024], [1.275, 8.13, 7.028], [3.826, 4.512, 7.02], [3.824, 1.822, 8.313], [3.844, 9.041, 8.329], [1.277, 9.04, 8.329], [1.282, 5.417, 8.317], [2.551, 2.684, 8.293], [1.288, 1.82, 8.33], [5.105, 6.29, 8.29], [3.814, 5.408, 8.336], [2.563, 9.903, 8.334], [2.553, 6.329, 8.33], [0.008, 9.94, 8.338], [-0.005, 2.714, 8.338], [2.561, 0.05, 9.497], [5.108, 7.293, 9.374], [2.56, 7.408, 9.405], [0.026, 0.224, 9.381], [5.082, 3.819, 9.415], [2.551, 3.592, 9.556], [1.264, 4.502, 9.528], [3.796, 4.496, 9.565], [3.84, 0.874, 9.555], [1.312, 0.871, 9.576], [1.252, 8.073, 9.581], [3.863, 8.079, 9.576], [2.836, 1.635, 11.358], [2.176, 4.855, 11.424], [0.018, 8.616, 11.432], [4.609, 6.023, 12.442], [0.542, 2.697, 12.561], [2.571, 9.805, 12.345], [-0.0, 0.06, 13.259], [1.968, 7.165, 13.266], [3.368, 3.623, 13.583], [4.373, 8.289, 14.256], [2.538, 1.087, 14.339], [0.922, 4.713, 14.453], [0.028, 2.133, 15.381], [1.785, 9.354, 15.194], [3.482, 5.789, 15.363], [2.606, 3.214, 16.353], [4.348, 10.411, 16.198], [0.923, 6.879, 16.272], [1.795, 0.622, 17.202], [3.459, 7.936, 17.223], [0.059, 4.316, 17.268], [4.355, 1.721, 18.184], [0.911, 9.004, 18.201], [2.614, 5.417, 18.198], [1.778, 2.801, 19.116], [3.475, 10.064, 19.133], [0.037, 6.505, 19.134], [4.335, 3.91, 20.049], [0.928, 0.292, 20.114], [2.597, 7.6, 20.121], [1.788, 5.008, 20.952], [3.467, 1.351, 21.053], [0.036, 8.655, 21.142], [0.897, 2.445, 21.969], [2.597, 9.729, 22.125], [4.371, 6.088, 21.936]]}}, {"contact_face": "(110)", "contact_strains_percent": [2.6, -5.2], "area_angstrom2": 55.4, "formula": "Ag36B83N84Sc14", "electron_barrier_eV": 2.67, "hole_barrier_eV": 3.12, "interface_energy_J_per_m2": 2.72, "k_mesh": [4, 4, 1], "largest_force_eV_per_angstrom": 0.346, "relaxation_settled": true, "thickest_mixed_layer_angstrom": 0.0, "contact_atoms": 50, "contact_atoms_over_3.6_angstrom_from_the_semiconductors": 38, "structure_from_the_learned_potential": {"lattice_angstrom": [[2.555, 7.227, 0.0], [-7.665, 0.0, 0.0], [-2.769, 2.264, 35.339]], "species": ["Ag", "Ag", "Ag", "Ag", "Ag", "Ag", "Ag", "Ag", "Ag", "Sc", "Sc", "Sc", "Sc", "N", "N", "N", "B", "N", "N", "N", "B", "B", "B", "B", "N", "B", "B", "N", "N", "B", "N", "B", "N", "B", "B", "N", "N", "B", "N", "B", "N", "N", "N", "N", "B", "B", "B", "B", "N", "N", "N", "N", "N", "N", "B", "B", "B", "B", "B", "B", "N", "N", "N", "N", "N", "N", "B", "B", "B", "B", "B", "B", "N", "N", "N", "N", "N", "N", "B", "B", "B", "B", "B", "B", "N", "N", "N", "N", "N", "N", "B", "B", "B", "B", "B", "B", "N", "N", "N", "N", "N", "N", "B", "B", "B", "B", "B", "B", "N", "N", "N", "N", "N", "N", "B", "B", "B", "B", "B", "B", "B", "B", "B", "N", "N", "B", "N", "N", "B", "N", "N", "B", "N", "N", "N", "B", "B", "B", "B", "N", "N", "B", "N", "B", "B", "B", "B", "B", "B", "N", "B", "N", "N", "N", "N", "N", "N", "B", "B", "B", "B", "N", "B", "N", "N", "N", "B", "N", "B", "B", "B", "B", "B", "N", "N", "B", "N", "N", "N", "N", "Sc", "Sc", "Sc", "Sc", "Ag", "Ag", "Ag", "Ag", "Ag", "Ag", "Ag", "Ag", "Ag", "Ag", "Ag", "Ag", "Sc", "Sc", "Sc", "Ag", "Ag", "Ag", "Ag", "Ag", "Ag", "Ag", "Ag", "Ag", "Ag", "Ag", "Ag", "Sc", "Sc", "Sc", "Ag", "Ag", "Ag"], "cartesian_positions_angstrom": [[-3.408, 6.92, -12.032], [-2.638, 2.308, -11.929], [0.645, 4.596, -11.862], [-0.953, 0.021, -11.137], [-5.517, 2.276, -10.91], [-1.902, 4.865, -10.708], [-4.798, 4.926, -10.257], [-3.61, 0.311, -10.228], [-0.451, 2.521, -10.004], [-3.326, 2.927, -9.016], [-3.434, 6.914, -8.938], [-1.441, 0.063, -8.342], [1.342, 4.502, -7.838], [-4.997, 6.357, -7.194], [-0.092, 6.228, -7.115], [-5.113, 2.694, -7.066], [-1.274, 2.027, -7.003], [-2.557, 6.238, -7.046], [0.041, 2.766, -7.017], [-2.591, 2.745, -7.001], [-3.847, 5.531, -6.879], [-3.844, 1.916, -6.871], [-6.387, 2.0, -6.816], [-1.289, 5.573, -6.8], [-1.274, 0.872, -5.871], [-7.661, -0.024, -5.831], [0.006, 7.172, -5.816], [-6.377, 0.892, -5.8], [-3.834, 0.872, -5.787], [-5.106, -0.004, -5.748], [-1.289, 4.504, -5.744], [-2.572, 3.63, -5.728], [-3.852, 4.516, -5.74], [0.018, 3.631, -5.688], [-5.12, 3.63, -5.666], [1.289, 4.444, -5.676], [-5.114, 6.332, -4.503], [1.282, 5.41, -4.483], [0.005, 6.322, -4.494], [-1.282, 1.794, -4.466], [-2.553, 2.703, -4.478], [-2.56, 6.332, -4.472], [-0.011, 2.684, -4.463], [-5.095, 2.684, -4.46], [-3.822, 1.793, -4.445], [-1.275, 5.435, -4.437], [-3.841, 5.439, -4.437], [-6.386, 1.802, -4.436], [-1.278, 4.517, -3.194], [-3.832, 0.903, -3.194], [1.278, 4.517, -3.194], [-1.278, 0.903, -3.194], [-3.832, 4.517, -3.194], [-6.387, 0.903, -3.194], [-2.555, 0.0, -3.194], [-2.555, 3.613, -3.194], [-7.665, 0.0, -3.194], [0.0, 3.613, -3.194], [-5.11, 0.0, -3.194], [-5.11, 3.613, -3.194], [0.0, 6.323, -1.916], [-2.555, 2.71, -1.916], [-5.11, 6.323, -1.916], [0.0, 2.71, -1.916], [-2.555, 6.323, -1.916], [-5.11, 2.71, -1.916], [-1.278, 1.807, -1.916], [-1.278, 5.42, -1.916], [-6.387, 1.807, -1.916], [1.278, 5.42, -1.916], [-3.832, 1.807, -1.916], [-3.832, 5.42, -1.916], [-1.278, 0.903, -0.639], [-1.278, 4.517, -0.639], [-6.387, 0.903, -0.639], [1.278, 4.517, -0.639], [-3.832, 0.903, -0.639], [-3.832, 4.517, -0.639], [0.0, 3.613, -0.639], [0.0, 7.227, -0.639], [-5.11, 3.613, -0.639], [-5.11, 7.227, -0.639], [-2.555, 3.613, -0.639], [-2.555, 7.227, -0.639], [0.0, 2.71, 0.639], [0.0, 6.323, 0.639], [-5.11, 2.71, 0.639], [-5.11, 6.323, 0.639], [-2.555, 2.71, 0.639], [-2.555, 6.323, 0.639], [1.278, 5.42, 0.639], [-1.278, 1.807, 0.639], [-3.832, 5.42, 0.639], [-6.387, 1.807, 0.639], [-1.278, 5.42, 0.639], [-3.832, 1.807, 0.639], [1.278, 4.517, 1.916], [-1.278, 0.903, 1.916], [-3.832, 4.517, 1.916], [-6.387, 0.903, 1.916], [-1.278, 4.517, 1.916], [-3.832, 0.903, 1.916], [-7.665, 0.0, 1.916], [0.0, 3.613, 1.916], [-5.11, 0.0, 1.916], [-5.11, 3.613, 1.916], [-2.555, 0.0, 1.916], [-2.555, 3.613, 1.916], [-5.11, 6.323, 3.194], [0.0, 2.71, 3.194], [-2.555, 6.323, 3.194], [-5.11, 2.71, 3.194], [0.0, 6.323, 3.194], [-2.555, 2.71, 3.194], [-6.387, 1.807, 3.194], [1.278, 5.42, 3.194], [-3.832, 1.807, 3.194], [-3.832, 5.42, 3.194], [-1.278, 1.807, 3.194], [-1.278, 5.42, 3.194], [-5.109, 3.613, 4.456], [0.001, 0.001, 4.456], [-0.007, 3.612, 4.465], [-1.283, 0.898, 4.462], [-3.835, 4.518, 4.472], [-2.56, -0.002, 4.46], [1.275, 4.509, 4.466], [-3.837, 0.905, 4.474], [-5.108, -0.004, 4.46], [-6.383, 0.901, 4.466], [-1.283, 4.518, 4.473], [-2.557, 3.616, 4.465], [-5.115, 6.315, 5.736], [-5.116, 2.706, 5.743], [-0.012, 2.695, 5.746], [-3.834, 1.812, 5.733], [-3.832, 5.42, 5.734], [-6.394, 1.802, 5.728], [-1.286, 1.796, 5.727], [-0.008, 6.313, 5.748], [-2.557, 2.702, 5.746], [1.272, 5.414, 5.729], [-2.553, 6.315, 5.75], [-1.281, 5.41, 5.743], [-5.118, 3.614, 6.979], [-2.557, -0.006, 6.989], [-5.116, -0.009, 6.989], [-0.007, -0.018, 6.994], [-0.007, 3.603, 7.002], [-6.39, 0.887, 7.014], [-2.555, 3.606, 7.008], [1.266, 4.5, 7.019], [-1.285, 0.889, 7.01], [-3.833, 4.501, 7.023], [-3.838, 0.892, 7.024], [-1.283, 4.507, 7.032], [-5.12, 6.264, 8.274], [-3.829, 1.819, 8.274], [-6.412, 1.779, 8.292], [1.265, 5.399, 8.288], [-3.845, 5.395, 8.295], [-0.003, 2.674, 8.295], [-1.278, 1.798, 8.289], [-5.125, 2.664, 8.304], [-2.559, 2.688, 8.319], [-0.004, 6.3, 8.341], [-1.276, 5.403, 8.326], [-2.567, 6.291, 8.352], [-5.118, 3.711, 9.361], [-5.134, 0.168, 9.362], [-2.55, 0.155, 9.37], [-5.12, 7.194, 9.473], [0.01, 3.63, 9.512], [-1.279, 0.856, 9.54], [-6.408, 0.843, 9.56], [-2.535, 3.685, 9.571], [-1.26, 4.497, 9.568], [1.304, 4.467, 9.588], [-3.874, 4.448, 9.606], [-3.843, 0.844, 9.621], [-5.105, 5.26, 11.303], [-0.049, 1.309, 11.309], [-3.364, 2.016, 11.535], [-0.803, 4.421, 11.622], [-5.906, 2.679, 12.777], [0.473, 6.955, 12.829], [-3.132, 4.588, 13.202], [-4.848, 0.038, 13.366], [-1.298, 2.446, 13.745], [-5.777, 4.961, 14.14], [-7.354, 0.282, 14.58], [-0.819, 5.112, 14.823], [-4.03, 2.509, 14.817], [0.89, 2.827, 15.735], [-3.471, 5.22, 15.879], [-2.404, 0.409, 15.652], [1.521, 5.474, 16.841], [-5.165, 0.578, 16.589], [-1.807, 3.024, 16.705], [-1.169, 5.632, 17.717], [-0.198, 0.846, 17.608], [-4.545, 3.208, 17.678], [0.436, 3.447, 18.621], [-3.86, 5.861, 18.654], [-2.934, 1.001, 18.521], [1.105, 6.068, 19.63], [-5.639, 1.236, 19.526], [-2.287, 3.63, 19.551], [-4.97, 3.873, 20.519], [-1.614, 6.239, 20.517], [-0.681, 1.452, 20.428], [-4.306, 6.521, 21.526], [-3.375, 1.61, 21.379], [-0.021, 4.04, 21.486], [0.613, 6.631, 22.407], [-6.038, 1.886, 22.379], [-2.728, 4.268, 22.396]]}, "structure_relaxed_in_r2scan": {"lattice_angstrom": [[2.555, 7.227, 0.0], [-7.665, 0.0, 0.0], [-2.994, 2.252, 35.254]], "species": ["Ag", "Ag", "Ag", "Ag", "Ag", "Ag", "Ag", "Ag", "Ag", "Sc", "Sc", "Sc", "Sc", "N", "N", "N", "B", "N", "N", "N", "B", "B", "B", "B", "N", "B", "B", "N", "N", "B", "N", "B", "N", "B", "B", "N", "N", "B", "N", "B", "N", "N", "N", "N", "B", "B", "B", "B", "N", "N", "N", "N", "N", "N", "B", "B", "B", "B", "B", "B", "N", "N", "N", "N", "N", "N", "B", "B", "B", "B", "B", "B", "N", "N", "N", "N", "N", "N", "B", "B", "B", "B", "B", "B", "N", "N", "N", "N", "N", "N", "B", "B", "B", "B", "B", "B", "N", "N", "N", "N", "N", "N", "B", "B", "B", "B", "B", "B", "N", "N", "N", "N", "N", "N", "B", "B", "B", "B", "B", "B", "B", "B", "B", "N", "N", "B", "N", "N", "B", "N", "N", "B", "N", "N", "N", "B", "B", "B", "B", "N", "N", "B", "N", "B", "B", "B", "B", "B", "B", "N", "B", "N", "N", "N", "N", "N", "N", "B", "B", "B", "B", "N", "B", "N", "N", "N", "B", "N", "B", "B", "B", "B", "B", "N", "N", "B", "N", "N", "N", "N", "Sc", "Sc", "Sc", "Sc", "Ag", "Ag", "Ag", "Ag", "Ag", "Ag", "Ag", "Ag", "Ag", "Ag", "Ag", "Ag", "Sc", "Sc", "Sc", "Ag", "Ag", "Ag", "Ag", "Ag", "Ag", "Ag", "Ag", "Ag", "Ag", "Ag", "Ag", "Sc", "Sc", "Sc", "Ag", "Ag", "Ag"], "cartesian_positions_angstrom": [[-3.242, 6.929, -12.018], [-2.456, 2.254, -11.94], [0.815, 4.606, -11.794], [-0.773, -0.005, -11.084], [-5.332, 2.288, -10.894], [-1.782, 4.845, -10.768], [-4.618, 4.909, -10.116], [-3.493, 0.277, -10.266], [-0.276, 2.523, -9.993], [-3.037, 2.878, -9.066], [-3.319, 6.997, -8.95], [-1.44, 0.09, -8.352], [1.366, 4.548, -7.819], [-4.979, 6.402, -7.17], [-0.071, 6.238, -7.095], [-5.128, 2.699, -7.011], [-1.276, 2.029, -7.094], [-2.551, 6.272, -7.025], [0.054, 2.785, -6.997], [-2.591, 2.762, -6.991], [-3.836, 5.546, -6.896], [-3.842, 1.926, -6.892], [-6.395, 2.028, -6.768], [-1.28, 5.596, -6.801], [-1.284, 0.898, -5.847], [-7.683, -0.002, -5.84], [0.011, 7.188, -5.833], [-6.4, 0.914, -5.766], [-3.839, 0.89, -5.78], [-5.12, 0.028, -5.767], [-1.279, 4.521, -5.738], [-2.565, 3.643, -5.751], [-3.845, 4.532, -5.74], [0.028, 3.642, -5.698], [-5.119, 3.641, -5.68], [1.298, 4.462, -5.667], [-5.109, 6.332, -4.497], [1.277, 5.424, -4.5], [-0.003, 6.338, -4.488], [-1.287, 1.8, -4.492], [-2.564, 2.71, -4.469], [-2.562, 6.34, -4.47], [-0.017, 2.693, -4.446], [-5.096, 2.694, -4.447], [-3.829, 1.8, -4.458], [-1.276, 5.44, -4.452], [-3.842, 5.443, -4.456], [-6.393, 1.819, -4.432], [-1.278, 4.517, -3.194], [-3.832, 0.903, -3.194], [1.278, 4.517, -3.194], [-1.278, 0.903, -3.194], [-3.832, 4.517, -3.194], [-6.387, 0.903, -3.194], [-2.555, 0.0, -3.194], [-2.555, 3.613, -3.194], [-7.665, 0.0, -3.194], [0.0, 3.613, -3.194], [-5.11, 0.0, -3.194], [-5.11, 3.613, -3.194], [0.0, 6.323, -1.916], [-2.555, 2.71, -1.916], [-5.11, 6.323, -1.916], [0.0, 2.71, -1.916], [-2.555, 6.323, -1.916], [-5.11, 2.71, -1.916], [-1.278, 1.807, -1.916], [-1.278, 5.42, -1.916], [-6.387, 1.807, -1.916], [1.278, 5.42, -1.916], [-3.832, 1.807, -1.916], [-3.832, 5.42, -1.916], [-1.278, 0.903, -0.639], [-1.278, 4.517, -0.639], [-6.387, 0.903, -0.639], [1.278, 4.517, -0.639], [-3.832, 0.903, -0.639], [-3.832, 4.517, -0.639], [0.0, 3.613, -0.639], [0.0, 7.227, -0.639], [-5.11, 3.613, -0.639], [-5.11, 7.227, -0.639], [-2.555, 3.613, -0.639], [-2.555, 7.227, -0.639], [0.0, 2.71, 0.639], [0.0, 6.323, 0.639], [-5.11, 2.71, 0.639], [-5.11, 6.323, 0.639], [-2.555, 2.71, 0.639], [-2.555, 6.323, 0.639], [1.278, 5.42, 0.639], [-1.278, 1.807, 0.639], [-3.832, 5.42, 0.639], [-6.387, 1.807, 0.639], [-1.278, 5.42, 0.639], [-3.832, 1.807, 0.639], [1.278, 4.517, 1.916], [-1.278, 0.903, 1.916], [-3.832, 4.517, 1.916], [-6.387, 0.903, 1.916], [-1.278, 4.517, 1.916], [-3.832, 0.903, 1.916], [-7.665, 0.0, 1.916], [0.0, 3.613, 1.916], [-5.11, 0.0, 1.916], [-5.11, 3.613, 1.916], [-2.555, 0.0, 1.916], [-2.555, 3.613, 1.916], [-5.11, 6.323, 3.194], [0.0, 2.71, 3.194], [-2.555, 6.323, 3.194], [-5.11, 2.71, 3.194], [0.0, 6.323, 3.194], [-2.555, 2.71, 3.194], [-6.387, 1.807, 3.194], [1.278, 5.42, 3.194], [-3.832, 1.807, 3.194], [-3.832, 5.42, 3.194], [-1.278, 1.807, 3.194], [-1.278, 5.42, 3.194], [-5.111, 3.619, 4.464], [0.001, -0.001, 4.466], [-0.007, 3.619, 4.468], [-1.275, 0.901, 4.465], [-3.832, 4.518, 4.467], [-2.559, 0.01, 4.461], [1.273, 4.516, 4.466], [-3.837, 0.908, 4.47], [-5.11, 0.002, 4.469], [-6.388, 0.904, 4.47], [-1.282, 4.523, 4.473], [-2.555, 3.615, 4.474], [-5.11, 6.327, 5.741], [-5.122, 2.719, 5.742], [-0.005, 2.712, 5.74], [-3.838, 1.82, 5.738], [-3.837, 5.419, 5.744], [-6.398, 1.806, 5.747], [-1.277, 1.802, 5.748], [0.002, 6.327, 5.741], [-2.554, 2.709, 5.751], [1.28, 5.419, 5.742], [-2.558, 6.322, 5.751], [-1.277, 5.416, 5.762], [-5.125, 3.624, 6.995], [-2.555, 0.015, 7.002], [-5.118, 0.012, 7.003], [-0.011, -0.003, 7.017], [-0.004, 3.614, 7.033], [-6.395, 0.897, 7.01], [-2.55, 3.616, 7.044], [1.269, 4.524, 7.019], [-1.283, 0.905, 7.017], [-3.838, 4.509, 7.018], [-3.838, 0.914, 7.017], [-1.279, 4.52, 7.042], [-5.106, 6.29, 8.276], [-3.82, 1.842, 8.304], [-6.419, 1.808, 8.31], [1.275, 5.427, 8.316], [-3.841, 5.407, 8.317], [-0.006, 2.707, 8.317], [-1.278, 1.826, 8.323], [-5.121, 2.691, 8.292], [-2.557, 2.716, 8.333], [-0.004, 6.325, 8.329], [-1.275, 5.42, 8.36], [-2.563, 6.316, 8.337], [-5.125, 3.77, 9.306], [-5.118, 0.195, 9.355], [-2.537, 0.163, 9.388], [-5.097, 7.187, 9.531], [-0.008, 3.636, 9.606], [-1.272, 0.863, 9.527], [-6.38, 0.874, 9.54], [-2.536, 3.675, 9.652], [-1.283, 4.532, 9.575], [1.298, 4.493, 9.572], [-3.882, 4.462, 9.617], [-3.828, 0.88, 9.593], [-5.159, 5.347, 11.238], [-0.031, 1.413, 11.26], [-3.395, 1.984, 11.52], [-0.924, 4.452, 11.643], [-5.93, 2.656, 12.86], [0.41, 6.99, 12.778], [-3.261, 4.574, 13.184], [-4.907, 0.012, 13.354], [-1.364, 2.42, 13.717], [-5.884, 5.004, 14.08], [-7.403, 0.285, 14.592], [-0.908, 5.086, 14.796], [-4.049, 2.47, 14.823], [0.856, 2.824, 15.688], [-3.56, 5.197, 15.84], [-2.446, 0.363, 15.605], [1.451, 5.45, 16.828], [-5.202, 0.546, 16.583], [-1.844, 3.001, 16.66], [-1.241, 5.602, 17.744], [-0.238, 0.829, 17.587], [-4.582, 3.183, 17.667], [0.392, 3.425, 18.572], [-3.93, 5.846, 18.63], [-2.974, 0.97, 18.476], [1.034, 6.054, 19.628], [-5.675, 1.206, 19.489], [-2.335, 3.6, 19.516], [-5.014, 3.847, 20.443], [-1.687, 6.206, 20.499], [-0.714, 1.425, 20.344], [-4.392, 6.506, 21.496], [-3.416, 1.578, 21.337], [-0.068, 4.016, 21.422], [0.542, 6.595, 22.449], [-6.079, 1.857, 22.32], [-2.769, 4.236, 22.371]]}}, {"contact_face": "(110)", "contact_strains_percent": [3.8, -6.3], "area_angstrom2": 36.9, "formula": "Ag24B60N60Sc8", "electron_barrier_eV": 2.39, "hole_barrier_eV": 3.39, "interface_energy_J_per_m2": 2.99, "rough_electron_barriers_at_the_semiconductors_upper_and_lower_faces_from_the_field_in_its_middle_eV": [2.6, 2.19], "k_mesh": [6, 4, 1], "largest_force_eV_per_angstrom": 0.121, "relaxation_settled": true, "thickest_mixed_layer_angstrom": 0.0, "contact_atoms": 32, "contact_atoms_over_3.6_angstrom_from_the_semiconductors": 24, "structure_from_the_learned_potential": {"lattice_angstrom": [[-5.11, 0.0, 0.0], [-2.555, -7.227, 0.0], [2.195, 1.722, 36.479]], "species": ["Ag", "Ag", "Ag", "Ag", "Ag", "Ag", "Sc", "Sc", "N", "N", "N", "N", "B", "B", "B", "B", "N", "N", "B", "N", "B", "N", "B", "B", "N", "N", "N", "N", "B", "B", "B", "B", "N", "N", "B", "B", "B", "N", "B", "N", "N", "N", "N", "N", "B", "B", "B", "B", "N", "N", "N", "N", "B", "B", "B", "B", "N", "N", "N", "N", "B", "B", "B", "B", "N", "N", "N", "N", "B", "B", "B", "B", "N", "N", "N", "N", "B", "B", "B", "B", "N", "N", "N", "N", "B", "B", "B", "B", "B", "B", "N", "B", "N", "N", "N", "B", "B", "N", "N", "B", "N", "B", "B", "N", "B", "B", "B", "B", "N", "N", "N", "N", "B", "N", "B", "B", "N", "B", "N", "N", "B", "B", "B", "B", "N", "N", "N", "N", "Sc", "Sc", "Ag", "Ag", "Ag", "Ag", "Ag", "Ag", "Ag", "Ag", "Sc", "Sc", "Ag", "Ag", "Ag", "Ag", "Ag", "Ag", "Ag", "Ag", "Sc", "Sc", "Ag", "Ag"], "cartesian_positions_angstrom": [[-1.597, -2.52, -13.266], [-5.443, -6.205, -13.14], [-4.354, -3.701, -12.413], [-2.914, -7.221, -12.009], [-2.043, -4.546, -11.348], [-2.928, -1.15, -11.276], [-5.343, -2.422, -10.169], [-4.88, -5.665, -10.155], [-6.35, -6.424, -8.336], [-3.84, -6.423, -8.326], [-3.86, -2.76, -8.321], [-1.277, -2.758, -8.293], [-5.113, -3.632, -8.23], [-2.572, -3.43, -8.137], [-2.536, -7.078, -8.11], [-5.105, -7.123, -8.037], [-2.559, -4.546, -7.091], [-5.108, -0.927, -7.062], [-3.845, -1.838, -7.04], [-2.554, -0.953, -7.032], [-1.269, -1.838, -7.024], [-5.11, -4.57, -7.031], [-6.383, -5.43, -7.019], [-3.834, -5.424, -7.002], [-3.83, -6.331, -5.75], [-1.278, -2.726, -5.75], [-3.836, -2.724, -5.758], [-6.392, -6.331, -5.749], [-5.11, -3.628, -5.723], [-2.557, -3.606, -5.727], [-2.555, -7.224, -5.715], [-5.111, -7.228, -5.707], [-2.557, -4.52, -4.489], [-5.113, -0.91, -4.478], [-3.836, -1.812, -4.463], [-3.833, -5.421, -4.455], [-1.279, -1.812, -4.462], [-2.559, -0.908, -4.476], [-6.39, -5.42, -4.455], [-5.112, -4.528, -4.467], [-6.387, -6.323, -3.194], [-3.832, -6.323, -3.194], [-3.832, -2.71, -3.194], [-1.278, -2.71, -3.194], [-5.11, -3.613, -3.194], [-2.555, -3.613, -3.194], [-2.555, 0.0, -3.194], [0.0, 0.0, -3.194], [-5.11, -4.517, -1.916], [-2.555, -4.517, -1.916], [-2.555, -0.903, -1.916], [-5.11, -0.903, -1.916], [-3.832, -1.807, -1.916], [-1.278, -1.807, -1.916], [-3.832, -5.42, -1.916], [-6.387, -5.42, -1.916], [-3.832, -2.71, -0.639], [-1.278, -2.71, -0.639], [-3.832, -6.323, -0.639], [-6.387, -6.323, -0.639], [-2.555, 0.0, -0.639], [0.0, 0.0, -0.639], [-2.555, -3.613, -0.639], [-5.11, -3.613, -0.639], [-2.555, -0.903, 0.639], [-5.11, -0.903, 0.639], [-2.555, -4.517, 0.639], [-5.11, -4.517, 0.639], [-3.832, -5.42, 0.639], [-6.387, -5.42, 0.639], [-1.278, -1.807, 0.639], [-3.832, -1.807, 0.639], [-3.832, -6.323, 1.916], [-6.387, -6.323, 1.916], [-1.278, -2.71, 1.916], [-3.832, -2.71, 1.916], [-2.555, -3.613, 1.916], [-5.11, -3.613, 1.916], [0.0, 0.0, 1.916], [-2.555, 0.0, 1.916], [-2.555, -4.517, 3.194], [-5.11, -4.517, 3.194], [-5.11, -0.903, 3.194], [-2.555, -0.903, 3.194], [-1.278, -1.807, 3.194], [-3.832, -1.807, 3.194], [-6.387, -5.42, 3.194], [-3.832, -5.42, 3.194], [-2.555, -7.226, 4.46], [-5.11, -7.23, 4.462], [-6.384, -6.323, 4.473], [-2.55, -3.616, 4.457], [-1.277, -2.713, 4.472], [-3.837, -6.323, 4.471], [-3.825, -2.711, 4.474], [-5.105, -3.61, 4.467], [-6.382, -5.42, 5.731], [-2.552, -4.523, 5.744], [-5.106, -0.918, 5.749], [-3.831, -5.421, 5.734], [-2.551, -0.915, 5.753], [-3.824, -1.818, 5.739], [-1.276, -1.82, 5.737], [-5.108, -4.521, 5.759], [-2.556, -7.237, 6.976], [-5.104, -7.237, 6.992], [-2.553, -3.63, 7.0], [-5.108, -3.612, 6.997], [-6.381, -6.342, 7.022], [-3.828, -2.729, 7.032], [-3.834, -6.339, 7.028], [-1.278, -2.73, 7.031], [-6.386, -5.428, 8.276], [-2.553, -4.574, 8.299], [-3.825, -5.429, 8.294], [-3.82, -1.839, 8.31], [-5.111, -0.97, 8.296], [-1.296, -1.843, 8.316], [-2.552, -0.936, 8.337], [-5.11, -4.552, 8.369], [-2.553, -7.137, 9.293], [-5.092, -7.101, 9.398], [-5.124, -3.435, 9.426], [-2.552, -3.645, 9.521], [-3.828, -2.755, 9.589], [-1.304, -2.748, 9.597], [-6.402, -6.436, 9.6], [-3.79, -6.428, 9.624], [-2.327, -5.67, 11.42], [-2.745, -2.475, 11.486], [-4.718, -6.949, 12.619], [-5.594, -3.675, 12.679], [-4.755, -0.92, 13.254], [-3.259, -4.449, 13.733], [-2.206, -1.928, 14.447], [-6.052, -5.647, 14.619], [-4.903, -2.987, 15.512], [-3.566, -6.706, 15.487], [-2.428, -4.101, 16.509], [-3.692, -0.548, 16.483], [-1.256, -1.583, 17.47], [-5.071, -5.218, 17.415], [-3.951, -2.673, 18.451], [-2.651, -6.293, 18.424], [-1.496, -3.764, 19.354], [-2.795, -0.135, 19.372], [-4.186, -4.855, 20.331], [-5.486, -1.206, 20.382], [-6.86, -5.896, 21.325], [-3.021, -2.323, 21.288], [-5.656, -3.434, 22.262], [-4.43, -6.953, 22.313]]}, "structure_relaxed_in_r2scan": {"lattice_angstrom": [[-5.11, 0.0, 0.0], [-2.555, -7.227, 0.0], [2.171, 1.887, 36.21]], "species": ["Ag", "Ag", "Ag", "Ag", "Ag", "Ag", "Sc", "Sc", "N", "N", "N", "N", "B", "B", "B", "B", "N", "N", "B", "N", "B", "N", "B", "B", "N", "N", "N", "N", "B", "B", "B", "B", "N", "N", "B", "B", "B", "N", "B", "N", "N", "N", "N", "N", "B", "B", "B", "B", "N", "N", "N", "N", "B", "B", "B", "B", "N", "N", "N", "N", "B", "B", "B", "B", "N", "N", "N", "N", "B", "B", "B", "B", "N", "N", "N", "N", "B", "B", "B", "B", "N", "N", "N", "N", "B", "B", "B", "B", "B", "B", "N", "B", "N", "N", "N", "B", "B", "N", "N", "B", "N", "B", "B", "N", "B", "B", "B", "B", "N", "N", "N", "N", "B", "N", "B", "B", "N", "B", "N", "N", "B", "B", "B", "B", "N", "N", "N", "N", "Sc", "Sc", "Ag", "Ag", "Ag", "Ag", "Ag", "Ag", "Ag", "Ag", "Sc", "Sc", "Ag", "Ag", "Ag", "Ag", "Ag", "Ag", "Ag", "Ag", "Sc", "Sc", "Ag", "Ag"], "cartesian_positions_angstrom": [[-1.612, -2.508, -13.159], [-5.46, -6.197, -13.07], [-4.348, -3.678, -12.346], [-2.947, -7.226, -11.99], [-2.064, -4.58, -11.304], [-2.963, -1.117, -11.168], [-5.424, -2.384, -10.18], [-4.86, -5.623, -10.111], [-6.348, -6.371, -8.301], [-3.836, -6.38, -8.292], [-3.863, -2.73, -8.302], [-1.285, -2.726, -8.272], [-5.111, -3.638, -8.293], [-2.576, -3.405, -8.151], [-2.531, -7.048, -8.121], [-5.108, -7.121, -8.075], [-2.557, -4.518, -7.074], [-5.107, -0.902, -7.053], [-3.848, -1.817, -7.068], [-2.555, -0.934, -7.025], [-1.267, -1.809, -7.054], [-5.11, -4.543, -7.024], [-6.376, -5.404, -7.048], [-3.838, -5.403, -7.034], [-3.83, -6.324, -5.742], [-1.276, -2.712, -5.747], [-3.837, -2.714, -5.751], [-6.391, -6.323, -5.743], [-5.111, -3.619, -5.75], [-2.556, -3.605, -5.743], [-2.553, -7.22, -5.729], [-5.112, -7.227, -5.727], [-2.556, -4.518, -4.475], [-5.111, -0.909, -4.471], [-3.835, -1.815, -4.476], [-3.834, -5.419, -4.468], [-1.278, -1.814, -4.474], [-2.557, -0.908, -4.469], [-6.388, -5.419, -4.47], [-5.111, -4.518, -4.468], [-6.387, -6.323, -3.194], [-3.832, -6.323, -3.194], [-3.832, -2.71, -3.194], [-1.278, -2.71, -3.194], [-5.11, -3.613, -3.194], [-2.555, -3.613, -3.194], [-2.555, 0.0, -3.194], [0.0, 0.0, -3.194], [-5.11, -4.517, -1.916], [-2.555, -4.517, -1.916], [-2.555, -0.903, -1.916], [-5.11, -0.903, -1.916], [-3.832, -1.807, -1.916], [-1.278, -1.807, -1.916], [-3.832, -5.42, -1.916], [-6.387, -5.42, -1.916], [-3.832, -2.71, -0.639], [-1.278, -2.71, -0.639], [-3.832, -6.323, -0.639], [-6.387, -6.323, -0.639], [-2.555, 0.0, -0.639], [0.0, 0.0, -0.639], [-2.555, -3.613, -0.639], [-5.11, -3.613, -0.639], [-2.555, -0.903, 0.639], [-5.11, -0.903, 0.639], [-2.555, -4.517, 0.639], [-5.11, -4.517, 0.639], [-3.832, -5.42, 0.639], [-6.387, -5.42, 0.639], [-1.278, -1.807, 0.639], [-3.832, -1.807, 0.639], [-3.832, -6.323, 1.916], [-6.387, -6.323, 1.916], [-1.278, -2.71, 1.916], [-3.832, -2.71, 1.916], [-2.555, -3.613, 1.916], [-5.11, -3.613, 1.916], [0.0, 0.0, 1.916], [-2.555, 0.0, 1.916], [-2.555, -4.517, 3.194], [-5.11, -4.517, 3.194], [-5.11, -0.903, 3.194], [-2.555, -0.903, 3.194], [-1.278, -1.807, 3.194], [-3.832, -1.807, 3.194], [-6.387, -5.42, 3.194], [-3.832, -5.42, 3.194], [-2.556, -7.227, 4.468], [-5.109, -7.227, 4.475], [-6.388, -6.325, 4.466], [-2.552, -3.615, 4.471], [-1.277, -2.71, 4.468], [-3.833, -6.323, 4.469], [-3.83, -2.712, 4.465], [-5.109, -3.61, 4.469], [-6.384, -5.421, 5.745], [-2.553, -4.522, 5.741], [-5.107, -0.907, 5.74], [-3.833, -5.42, 5.75], [-2.553, -0.905, 5.754], [-3.826, -1.811, 5.747], [-1.279, -1.81, 5.75], [-5.108, -4.516, 5.748], [-2.554, -7.218, 6.987], [-5.105, -7.225, 7.042], [-2.555, -3.617, 7.021], [-5.109, -3.6, 7.013], [-6.38, -6.323, 7.016], [-3.828, -2.707, 7.02], [-3.834, -6.32, 7.023], [-1.281, -2.711, 7.02], [-6.39, -5.411, 8.31], [-2.552, -4.534, 8.288], [-3.82, -5.406, 8.327], [-3.815, -1.795, 8.327], [-5.111, -0.921, 8.288], [-1.301, -1.8, 8.335], [-2.553, -0.9, 8.346], [-5.112, -4.521, 8.347], [-2.55, -7.064, 9.272], [-5.091, -7.141, 9.632], [-5.134, -3.406, 9.395], [-2.554, -3.628, 9.545], [-3.849, -2.733, 9.548], [-1.302, -2.729, 9.564], [-6.409, -6.359, 9.565], [-3.774, -6.35, 9.583], [-2.387, -5.585, 11.29], [-2.825, -2.258, 11.386], [-4.828, -6.853, 12.364], [-5.675, -3.49, 12.575], [-4.832, -0.775, 13.216], [-3.351, -4.336, 13.555], [-2.282, -1.798, 14.298], [-6.122, -5.532, 14.404], [-4.959, -2.859, 15.366], [-3.662, -6.549, 15.301], [-2.485, -3.973, 16.33], [-3.77, -0.388, 16.293], [-1.31, -1.433, 17.288], [-5.125, -5.074, 17.25], [-4.004, -2.52, 18.276], [-2.712, -6.144, 18.252], [-1.555, -3.612, 19.166], [-2.854, 0.01, 19.181], [-4.249, -4.704, 20.142], [-5.548, -1.055, 20.184], [-6.906, -5.745, 21.136], [-3.076, -2.158, 21.112], [-5.71, -3.277, 22.066], [-4.465, -6.798, 22.121]]}}, {"contact_face": "(211)", "contact_strains_percent": [0.7, -1.2], "area_angstrom2": 36.9, "formula": "Ag22B64N64Sc7", "electron_barrier_eV": 2.23, "hole_barrier_eV": 3.55, "interface_energy_J_per_m2": 3.34, "rough_electron_barriers_at_the_semiconductors_upper_and_lower_faces_from_the_field_in_its_middle_eV": [2.18, 2.28], "k_mesh": [6, 4, 1], "largest_force_eV_per_angstrom": 0.176, "relaxation_settled": true, "thickest_mixed_layer_angstrom": 0.0, "contact_atoms": 29, "contact_atoms_over_3.6_angstrom_from_the_semiconductors": 21, "structure_from_the_learned_potential": {"lattice_angstrom": [[-5.11, 0.0, 0.0], [-2.555, -7.227, 0.0], [1.036, 1.556, 36.189]], "species": ["Ag", "Ag", "Ag", "Ag", "Ag", "Sc", "Ag", "N", "N", "N", "N", "B", "B", "B", "B", "N", "N", "N", "B", "B", "B", "N", "B", "N", "N", "N", "N", "B", "B", "B", "B", "N", "B", "N", "N", "N", "B", "B", "B", "B", "N", "B", "B", "B", "N", "N", "N", "N", "N", "N", "N", "B", "B", "B", "B", "N", "N", "N", "N", "B", "B", "B", "B", "N", "N", "N", "N", "B", "B", "B", "B", "N", "N", "N", "N", "B", "B", "B", "B", "N", "N", "N", "N", "B", "B", "B", "B", "N", "N", "N", "N", "B", "B", "B", "B", "B", "B", "B", "N", "N", "B", "N", "N", "N", "B", "B", "B", "N", "B", "N", "N", "B", "B", "B", "B", "N", "N", "N", "N", "B", "B", "N", "B", "B", "N", "N", "N", "B", "B", "B", "B", "N", "N", "N", "N", "Sc", "Sc", "Ag", "Ag", "Ag", "Ag", "Sc", "Ag", "Ag", "Ag", "Ag", "Sc", "Ag", "Ag", "Ag", "Ag", "Sc", "Ag", "Ag", "Ag", "Ag", "Sc"], "cartesian_positions_angstrom": [[-3.147, -6.204, -14.041], [-1.486, -3.927, -13.456], [-4.825, -1.687, -13.12], [-5.695, -6.447, -12.635], [-2.324, -1.825, -11.817], [-4.027, -4.192, -11.622], [-3.107, -6.844, -11.383], [-5.088, -4.577, -9.616], [-2.562, -4.569, -9.607], [-5.121, -0.995, -9.552], [-2.552, -1.012, -9.534], [-3.812, -5.38, -9.456], [-6.384, -5.253, -9.403], [-3.836, -1.664, -9.341], [-1.28, -1.676, -9.306], [-6.388, -6.352, -8.351], [-3.831, -2.761, -8.325], [-1.276, -2.77, -8.313], [-2.559, -3.644, -8.31], [-5.106, -7.23, -8.297], [-5.102, -3.636, -8.295], [-3.826, -6.373, -8.309], [-2.553, -7.238, -8.289], [-5.11, -4.535, -7.029], [-2.554, -4.531, -7.031], [-2.554, -0.916, -7.015], [-5.105, -0.913, -7.014], [-3.83, -5.432, -6.994], [-6.387, -5.422, -6.996], [-1.275, -1.813, -6.976], [-3.829, -1.813, -6.982], [-6.388, -6.338, -5.749], [-5.107, -3.624, -5.733], [-1.276, -2.726, -5.741], [-3.827, -6.337, -5.738], [-3.828, -2.727, -5.744], [-2.552, -7.238, -5.723], [-5.106, -7.233, -5.728], [-2.552, -3.625, -5.736], [-6.386, -5.421, -4.457], [-5.109, -4.521, -4.472], [-3.831, -5.422, -4.452], [-3.831, -1.81, -4.455], [-1.277, -1.81, -4.454], [-2.555, -0.909, -4.469], [-2.555, -4.519, -4.475], [-5.111, -0.912, -4.467], [-6.387, -6.323, -3.194], [-3.832, -6.323, -3.194], [-3.832, -2.71, -3.194], [-1.278, -2.71, -3.194], [-5.11, -3.613, -3.194], [-2.555, -3.613, -3.194], [-2.555, 0.0, -3.194], [0.0, 0.0, -3.194], [-5.11, -4.517, -1.916], [-2.555, -4.517, -1.916], [-2.555, -0.903, -1.916], [-5.11, -0.903, -1.916], [-3.832, -1.807, -1.916], [-1.278, -1.807, -1.916], [-3.832, -5.42, -1.916], [-6.387, -5.42, -1.916], [-3.832, -2.71, -0.639], [-1.278, -2.71, -0.639], [-3.832, -6.323, -0.639], [-6.387, -6.323, -0.639], [-2.555, 0.0, -0.639], [0.0, 0.0, -0.639], [-2.555, -3.613, -0.639], [-5.11, -3.613, -0.639], [-2.555, -0.903, 0.639], [-5.11, -0.903, 0.639], [-2.555, -4.517, 0.639], [-5.11, -4.517, 0.639], [-3.832, -5.42, 0.639], [-6.387, -5.42, 0.639], [-1.278, -1.807, 0.639], [-3.832, -1.807, 0.639], [-3.832, -6.323, 1.916], [-6.387, -6.323, 1.916], [-1.278, -2.71, 1.916], [-3.832, -2.71, 1.916], [-2.555, -3.613, 1.916], [-5.11, -3.613, 1.916], [0.0, 0.0, 1.916], [-2.555, 0.0, 1.916], [-2.555, -4.517, 3.194], [-5.11, -4.517, 3.194], [-5.11, -0.903, 3.194], [-2.555, -0.903, 3.194], [-1.278, -1.807, 3.194], [-3.832, -1.807, 3.194], [-6.387, -5.42, 3.194], [-3.832, -5.42, 3.194], [-2.556, -7.228, 4.455], [-2.556, -3.613, 4.455], [-5.111, -3.61, 4.455], [-6.391, -6.329, 4.468], [-3.832, -2.714, 4.468], [-5.11, -7.224, 4.455], [-3.832, -6.327, 4.469], [-1.282, -2.713, 4.469], [-5.115, -0.92, 5.731], [-3.835, -1.807, 5.72], [-3.834, -5.432, 5.731], [-1.279, -1.812, 5.725], [-5.114, -4.532, 5.738], [-6.394, -5.43, 5.727], [-2.56, -4.53, 5.745], [-2.556, -0.911, 5.753], [-5.117, -3.621, 6.971], [-2.558, -3.616, 6.986], [-2.558, -7.25, 6.994], [-5.113, -7.226, 6.999], [-1.286, -2.721, 7.021], [-3.835, -6.34, 7.022], [-3.835, -2.72, 7.015], [-6.393, -6.338, 7.02], [-1.275, -1.813, 8.285], [-3.844, -1.811, 8.283], [-5.116, -0.967, 8.294], [-6.41, -5.445, 8.292], [-3.822, -5.449, 8.303], [-5.116, -4.578, 8.293], [-2.56, -4.545, 8.327], [-2.558, -0.939, 8.374], [-5.108, -3.518, 9.293], [-2.554, -3.468, 9.37], [-5.117, -7.043, 9.424], [-0.005, -0.035, 9.497], [-6.413, -6.36, 9.558], [-3.82, -6.369, 9.573], [-3.856, -2.816, 9.61], [-1.249, -2.82, 9.616], [-2.516, -6.086, 11.432], [-5.091, -2.032, 11.417], [-2.815, -0.385, 12.576], [-4.837, -4.731, 12.487], [-2.289, -3.187, 13.194], [-0.422, -0.646, 13.91], [-6.502, -5.64, 14.526], [-4.751, -3.241, 14.836], [-2.977, -1.015, 15.39], [-3.922, -5.868, 15.865], [-2.194, -3.561, 16.33], [-0.444, -1.252, 16.829], [-6.43, -6.169, 17.35], [-4.727, -3.846, 17.758], [-3.001, -1.54, 18.316], [-3.862, -6.444, 18.75], [-2.16, -4.129, 19.254], [-5.545, -1.826, 19.741], [-6.39, -6.736, 20.197], [-4.71, -4.392, 20.682], [-2.998, -2.123, 21.244], [-3.803, -6.999, 21.608]]}, "structure_relaxed_in_r2scan": {"lattice_angstrom": [[-5.11, 0.0, 0.0], [-2.555, -7.227, 0.0], [1.19, 1.659, 36.027]], "species": ["Ag", "Ag", "Ag", "Ag", "Ag", "Sc", "Ag", "N", "N", "N", "N", "B", "B", "B", "B", "N", "N", "N", "B", "B", "B", "N", "B", "N", "N", "N", "N", "B", "B", "B", "B", "N", "B", "N", "N", "N", "B", "B", "B", "B", "N", "B", "B", "B", "N", "N", "N", "N", "N", "N", "N", "B", "B", "B", "B", "N", "N", "N", "N", "B", "B", "B", "B", "N", "N", "N", "N", "B", "B", "B", "B", "N", "N", "N", "N", "B", "B", "B", "B", "N", "N", "N", "N", "B", "B", "B", "B", "N", "N", "N", "N", "B", "B", "B", "B", "B", "B", "B", "N", "N", "B", "N", "N", "N", "B", "B", "B", "N", "B", "N", "N", "B", "B", "B", "B", "N", "N", "N", "N", "B", "B", "N", "B", "B", "N", "N", "N", "B", "B", "B", "B", "N", "N", "N", "N", "Sc", "Sc", "Ag", "Ag", "Ag", "Ag", "Sc", "Ag", "Ag", "Ag", "Ag", "Sc", "Ag", "Ag", "Ag", "Ag", "Sc", "Ag", "Ag", "Ag", "Ag", "Sc"], "cartesian_positions_angstrom": [[-3.274, -6.245, -14.029], [-1.6, -3.963, -13.442], [-4.973, -1.691, -13.073], [-5.836, -6.483, -12.618], [-2.458, -1.844, -11.771], [-4.165, -4.193, -11.664], [-3.227, -6.823, -11.35], [-5.102, -4.547, -9.614], [-2.566, -4.518, -9.573], [-5.117, -0.964, -9.532], [-2.55, -0.98, -9.52], [-3.807, -5.386, -9.544], [-6.399, -5.211, -9.422], [-3.834, -1.663, -9.386], [-1.277, -1.66, -9.334], [-6.387, -6.316, -8.346], [-3.837, -2.734, -8.317], [-1.273, -2.738, -8.305], [-2.563, -3.613, -8.334], [-5.104, -7.202, -8.336], [-5.101, -3.621, -8.341], [-3.83, -6.338, -8.313], [-2.557, -7.211, -8.32], [-5.108, -4.516, -7.029], [-2.555, -4.515, -7.019], [-2.558, -0.896, -7.014], [-5.105, -0.893, -7.008], [-3.831, -5.419, -7.03], [-6.387, -5.407, -7.019], [-1.275, -1.795, -7.003], [-3.833, -1.798, -7.01], [-6.386, -6.32, -5.751], [-5.108, -3.611, -5.752], [-1.278, -2.708, -5.747], [-3.833, -6.318, -5.746], [-3.832, -2.707, -5.748], [-2.556, -7.219, -5.741], [-5.108, -7.222, -5.745], [-2.557, -3.614, -5.748], [-6.386, -5.418, -4.47], [-5.11, -4.514, -4.473], [-3.833, -5.418, -4.469], [-3.832, -1.805, -4.466], [-1.277, -1.805, -4.466], [-2.555, -0.902, -4.469], [-2.554, -4.516, -4.469], [-5.109, -0.902, -4.467], [-6.387, -6.323, -3.194], [-3.832, -6.323, -3.194], [-3.832, -2.71, -3.194], [-1.278, -2.71, -3.194], [-5.11, -3.613, -3.194], [-2.555, -3.613, -3.194], [-2.555, 0.0, -3.194], [0.0, 0.0, -3.194], [-5.11, -4.517, -1.916], [-2.555, -4.517, -1.916], [-2.555, -0.903, -1.916], [-5.11, -0.903, -1.916], [-3.832, -1.807, -1.916], [-1.278, -1.807, -1.916], [-3.832, -5.42, -1.916], [-6.387, -5.42, -1.916], [-3.832, -2.71, -0.639], [-1.278, -2.71, -0.639], [-3.832, -6.323, -0.639], [-6.387, -6.323, -0.639], [-2.555, 0.0, -0.639], [0.0, 0.0, -0.639], [-2.555, -3.613, -0.639], [-5.11, -3.613, -0.639], [-2.555, -0.903, 0.639], [-5.11, -0.903, 0.639], [-2.555, -4.517, 0.639], [-5.11, -4.517, 0.639], [-3.832, -5.42, 0.639], [-6.387, -5.42, 0.639], [-1.278, -1.807, 0.639], [-3.832, -1.807, 0.639], [-3.832, -6.323, 1.916], [-6.387, -6.323, 1.916], [-1.278, -2.71, 1.916], [-3.832, -2.71, 1.916], [-2.555, -3.613, 1.916], [-5.11, -3.613, 1.916], [0.0, 0.0, 1.916], [-2.555, 0.0, 1.916], [-2.555, -4.517, 3.194], [-5.11, -4.517, 3.194], [-5.11, -0.903, 3.194], [-2.555, -0.903, 3.194], [-1.278, -1.807, 3.194], [-3.832, -1.807, 3.194], [-6.387, -5.42, 3.194], [-3.832, -5.42, 3.194], [-2.553, -7.226, 4.468], [-2.555, -3.612, 4.468], [-5.111, -3.612, 4.466], [-6.387, -6.32, 4.471], [-3.832, -2.71, 4.469], [-5.112, -7.224, 4.47], [-3.833, -6.325, 4.469], [-1.279, -2.709, 4.47], [-5.112, -0.905, 5.741], [-3.832, -1.802, 5.743], [-3.829, -5.427, 5.749], [-1.278, -1.806, 5.748], [-5.108, -4.52, 5.74], [-6.39, -5.422, 5.751], [-2.557, -4.516, 5.749], [-2.553, -0.902, 5.753], [-5.11, -3.614, 6.997], [-2.555, -3.606, 7.012], [-2.555, -7.231, 7.021], [-5.11, -7.217, 7.026], [-1.28, -2.71, 7.024], [-3.828, -6.326, 7.023], [-3.83, -2.709, 7.013], [-6.391, -6.325, 7.021], [-1.271, -1.792, 8.322], [-3.841, -1.794, 8.315], [-5.11, -0.931, 8.29], [-6.402, -5.424, 8.332], [-3.817, -5.426, 8.335], [-5.11, -4.544, 8.294], [-2.554, -4.512, 8.329], [-2.557, -0.907, 8.359], [-5.111, -3.497, 9.328], [-2.556, -3.447, 9.424], [-5.11, -7.023, 9.455], [0.001, -0.029, 9.548], [-6.404, -6.332, 9.555], [-3.816, -6.337, 9.561], [-3.86, -2.76, 9.578], [-1.249, -2.771, 9.592], [-2.542, -6.013, 11.417], [-5.07, -1.975, 11.36], [-2.793, -0.343, 12.508], [-4.866, -4.662, 12.369], [-2.322, -3.158, 13.109], [-0.41, -0.607, 13.847], [-6.483, -5.597, 14.462], [-4.751, -3.208, 14.737], [-2.976, -0.974, 15.296], [-3.896, -5.824, 15.776], [-2.195, -3.504, 16.226], [-0.431, -1.207, 16.744], [-6.411, -6.131, 17.246], [-4.72, -3.806, 17.649], [-2.98, -1.487, 18.216], [-3.857, -6.392, 18.65], [-2.138, -4.078, 19.126], [-5.518, -1.779, 19.638], [-6.381, -6.681, 20.094], [-4.676, -4.333, 20.569], [-2.981, -2.054, 21.129], [-3.798, -6.95, 21.5]]}}], "notes_on_the_results": {"notes": ["the search could add or remove atoms at the chemical potentials given, as if from a reservoir, and the interface energy includes what that gained; had the two crystals been their only source, with pure elements left over, the same cells would give 3.31 J/m², or less if those elements reacted in turn"]}, "run_times": ["structure search with the learned potential PET-MAD, 5 runs (152 to 240 atoms): 587 to 1,503 s each on 16 vCPUs (AMD EPYC, Intel Xeon).", "r²SCAN relaxation in our DFT code, 4 runs (152 to 240 atoms): 329 to 1,589 s each on 16 vCPUs (Intel Xeon).", "r²SCAN single point in our DFT code (240 atoms): 2,973 s on 16 vCPUs (Intel Xeon).", "r²SCAN single point in our DFT code, 3 runs (152 to 217 atoms): 223 to 453 s each on 16 vCPUs (Intel Xeon)."]}